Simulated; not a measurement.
{"formula": "CsLiFeS2", "space_group": "Cmme", "property": "refractive index and optical absorption", "method": {"name": "r²SCAN by independent particles, moved to HSE06's gap, without excitons, local fields, phonons or spin–orbit coupling", "program": "dft", "known_error": "We have no test on magnets, and in our tests on 54 other crystals with direct gaps over 1.2 eV, it missed the refractive index measured below the gap by 3% on average."}, "notes": ["In a magnet one shift for all transitions is crude, and those within an ion's own shell, which colour many such crystals, are missing.", "HSE06 can open a false gap in a magnetic chalcogenide, pnictide or intermetallic compound of V, Cr, Fe, Co or Ni that is really a metal, or make a real gap far too wide: in one of our tests three times the measured one.", "The onsets share the error of HSE06's gap. In our tests on 44 magnetic insulators of 3d metals, HSE06 missed the measured gap, mostly an edge of absorption, by 0.7 eV on average, and was usually too wide.", "The remaining notes are on the crystal's structure and ground state.", "r²SCAN can choose the wrong magnetic order, or give one to a crystal that really has none."], "caution": "The crystal's structure or ground state is in some doubt; see the notes after the results.", "values": {"refractive_index_at_long_wavelengths": 2.19, "electronic_permittivity": 4.81, "refractive_index_at_589_nm": 2.51, "refractive_index_at_589_nm_by_polarisation": {"along a": 3.09, "along b": 2.13, "along c": 2.2}, "birefringence_at_long_wavelengths": 0.385, "birefringence_at_589_nm": 0.957, "abbe_number": null, "onset_of_direct_absorption_at_1_per_μm_eV": 2.38, "onset_above_band_gap_eV": 0.23, "onset_of_direct_absorption_at_10_per_μm_eV": 2.49, "direct_absorption_at_589_nm_per_μm": 0, "efficiency_of_an_ideal_solar_cell_0.5_μm_thick_by_direct_absorption_percent": 14.9}, "structure": {"cell": {"a": 5.654, "b": 14.117, "c": 5.853}, "sites": [["Cs", "4g", 0, 0.25, 0.2461], ["Li", "4a", 0.25, 0, 0], ["Fe", "4b", 0.25, 0, 0.5], ["S", "8m", 0, 0.0907, 0.7343]], "relaxed_in": "r²SCAN", "starting_structure": "a calculated one from the Open Quantum Materials Database"}, "ground_state": {"method": "r²SCAN", "program": "dft", "energy_above_hull_meV_per_atom": 0, "magnetic_order": "antiferromagnetic"}, "notes_on_the_results": {"notes": ["Every transition is moved up by 0.92 eV, which makes the least direct gap 2.14 eV, as in HSE06. That is also its band gap.", "The transition across r²SCAN's least direct gap is forbidden or nearly so: its Kane energy 2|p|²/m is under 0.01 eV. The first transition at that point whose mean Kane energy is 1 eV or more lies 2.46 eV higher.", "Some polarisation reaches 1 per μm at 2.15 eV, and at 2.92 eV all of them do, a spread of 0.77 eV. By axis, it is first reached at 2.15 eV along a, 2.92 eV along b and 2.53 eV along c. In between, the strongest absorption falls back to 0.13 per μm, at 2.22 eV.", "Up to 9 eV, the mean ε₂, smoothed by 0.1 eV, has peaks of 6.3 at 2.6 eV, 4.0 at 5.7 eV and 5.5 at 8.3 eV.", "The mean index rises by 1.0872 from 656 to 486 nm, for an Abbe number of 1.4, which doesn't count, since the crystal absorbs at or near those wavelengths.", "Sunlight (AM1.5G) offers 11.6 mA/cm² above the band gap of 2.14 eV, of which a film 500 nm thick on a mirror, with no reflection at its front, absorbs 8.8. With only the radiative loss of a perfect absorber with that gap, a film's efficiency would be 14.9%.", "The remaining notes are on the crystal's structure and ground state.", "Without a U, the gap in r²SCAN of a compound with moments on an open d shell can be several times too narrow."]}, "run_times": {"this_property": ["HSE06 single point with band energies (20 atoms, 24 k-points, bands at 5 k-points, spin-polarised): 40 s on 16 vCPUs (AMD EPYC).", "r²SCAN single point with independent-particle optics (20 atoms, 80 k-points, 20-point k-mesh for the optics, 187 bands, k·p interpolation between the k-points, spin-polarised): 37 s on 16 vCPUs (AMD EPYC).", "r²SCAN single point with independent-particle optics (20 atoms, 80 k-points, 1 k-point for the optics, 50 empty bands, spin-polarised): 16 s on 16 vCPUs (AMD EPYC).", "Together these used 25 vCPU-minutes."]}}